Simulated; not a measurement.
{"formula": "Er2CoGe2", "space_group": "C2/m", "property": "Bader charges", "method": {"name": "r²SCAN, with Bader's analysis of the density", "program": "our DFT code", "known_error": "In our tests on ten compounds of lanthanides with 4f in the core, our DFT code's charge on the lanthanide was 0.03 to 0.08 e higher than VASP's, and no other element's differed by more."}, "notes": ["Sites are numbered by element in the order of the structure's list, and are given only where an element's atoms differ by 0.05 e or more.", "A Bader charge is not an oxidation state: in a salt it's usually smaller, and in an alloy it also counts how the atoms share the space.", "Our own script averages the atoms' charges, and gives any maximum of the density on a bond between two like atoms of a non-metal or metalloid to those atoms.", "Electrons between the atoms, as in an electride, count as an atom's unless the density has a maximum there.", "The remaining notes are on the crystal's structure and ground state.", "Er is calculated as trivalent, with its 4f electrons held in the core, so their moment and levels are left out. Its PAW file is pslibrary's, regenerated with an added f projector that was set by agreement with VASP.", "r²SCAN puts the magnetic metals Cr, Fe and Co too low in energy beside many of their compounds, so one that has been made can seem unstable, most of all where that element is among its competing phases."], "caution": "The crystal's structure or ground state is in some doubt; see the notes after the results.", "structure": {"cell": {"a": 10.3, "b": 4.139, "c": 10.07, "beta": 117.36}, "sites": [["Er", "4i", 0.0081, 0, 0.3334], ["Er", "4i", 0.1896, 0, 0.1158], ["Co", "4i", 0.2745, 0, 0.6589], ["Ge", "4i", 0.3434, 0, 0.4391], ["Ge", "4i", 0.4849, 0, 0.1206]], "relaxed_in": "r²SCAN", "starting_structure": "a calculated one from the Materials Project"}, "values": {"mean_charges_e": {"Er": 1.52, "Co": -0.7, "Ge": -1.16}, "charges_of_unlike_sites_e": {"Ge1": -0.88, "Ge2": -1.45}, "mean_basin_volumes_Å3": {"Er": 16.3, "Co": 16.6, "Ge": 23.0}}, "ground_state": {"method": "r²SCAN", "program": "our DFT code", "energy_above_hull_meV_per_atom": 15, "magnetic_order_without_4f_moments": "antiferromagnetic"}, "notes_on_the_results": {"notes": ["The remaining notes are on the crystal's structure and ground state.", "DFT often gives a metal weak moments, outside its 4f shells, that the real one lacks, so this one's may not be real."]}, "run_times": {"this_property": ["Our DFT code, r²SCAN single point with Bader charges (20 atoms, 240 k-points, spin-polarised): 3.4 min on 16 vCPUs (AMD EPYC)."]}}